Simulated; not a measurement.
{"formula": "CaAl2SiN4", "space_group": "Pmn2_1", "property": "second-order optical susceptibility", "method": {"name": "r²SCAN perturbation theory to third order, for the electrons at low frequency with the ions held", "program": "The DFT code for the response for the crystal's structure, with our own scripts for the figures over directions", "known_error": "In our tests on 17 crystals with gaps over 1.5 eV in r²SCAN, a main entry was typically 15% from the one measured with infrared light and at worst 3 times it, in NaNO₂, and small entries were far rougher."}, "notes": ["The response has local fields but no excitons, and keeps r²SCAN's own gap, which is about 3.8 eV on its k-mesh, though a mesh can miss the band edges.", "d is half of χ⁽²⁾, in Voigt's notation with x, y and z along a, b and c. Symmetry, and Kleinman's at low frequency, gives the entries that aren't listed, and all change sign in the inverted crystal.", "A powder's d is Kurtz and Perry's root mean square over orientations, which ignores phase matching. The largest d is a size, without its sign.", "Miller's ratio is the powder's d over the cube of the mean linear susceptibility.", "The remaining notes are on the crystal's structure and ground state.", "The gap in r²SCAN is typically 20 to 30% too narrow, by our tests."], "structure": {"cell": {"a": 6.695, "b": 5.359, "c": 5.097}, "sites": [["Ca", "2a", 0, 0.17, 0], ["Al", "4b", 0.2487, 0.3364, 0.4801], ["Si", "2a", 0, 0.8059, 0.4777], ["N", "2a", 0, 0.1369, 0.5259], ["N", "2a", 0, 0.7546, 0.1369], ["N", "4b", 0.2034, 0.656, 0.6167]], "relaxed_in": "r²SCAN", "starting_structure": "a calculated one from the Alexandria database"}, "values": {"powder_d_pm_per_V": 1.4, "largest_d_with_pump_and_harmonic_polarised_alike_pm_per_V": 2.3, "light_polarised_for_that_d": "at θ = 57° from z and φ = 0° from x", "d_pm_per_V": {"d31": 2.1, "d33": -0.71, "d32": 0.53}, "refractive_indices_for_light_polarised": {"along a": 2.123, "along b": 2.109, "along c": 2.095}, "miller_ratio_pm_per_V": 0.034}, "ground_state": {"method": "r²SCAN", "program": "dft", "energy_above_hull_meV_per_atom": 91, "magnetic_order": "none"}, "notes_on_the_results": {"notes": ["The structure was relaxed with older ones."]}, "run_times": {"this_property": ["r²SCAN DFPT Raman tensors and χ⁽²⁾ with their ground state (16 atoms, 3×3×3 k-mesh, further k-points of its own for the field's response): 2.0 min on 16 vCPUs (Intel Xeon)."]}}